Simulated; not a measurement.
{"formula": "NbSe3", "space_group": "P2_1/m", "property": "magnetic order and moments", "units": {"net spin moment": "μB per formula unit"}, "notes": ["The measured volume is a single paper's, mostly at room temperature, and other papers' can differ from it by 1 or 2%.", "A ground state's magnetic order is among collinear orders.", "A ground state's net spin moment is of the spins alone.", "A hybrid's magnetic order is among a few collinear orders from r²SCAN's search.", "The starting structure is a measured one from the Crystallography Open Database, with 24 atoms in the primitive cell.", "Each ground state has the lowest of a few collinear magnetic orders, which needn't be the real crystal's.", "A method without structure_from relaxed the crystal itself. Its time sums all of its runs on this crystal, with any search of magnetic orders. A method with structure_from starts from that ground state, whose runs its time leaves out, and so does one with relaxed_again_from, which then relaxes the crystal by its own method. Runs on elements and free atoms, which many crystals share, are mostly left out too. Machines differ, so like runs' times can differ severalfold. K-points are counted before symmetry."], "caution": "Some of these results are doubtful; see the notes after them.", "calculated": {"the local density approximation": [{"method": "LDA", "program": "our DFT code", "values": {"magnetic order": "none", "net spin moment": 0.0}, "volume_above_measured_percent": -4.4, "vCPU_hours": 1.2, "longest_run": "Our DFT code, LDA relaxation (24 atoms, 72 k-points, 10 steps): 80 s on 16 vCPUs (AMD EPYC)"}], "GGAs": [{"method": "AM05", "program": "VASP 6.6.1", "values": {"magnetic order": "none", "net spin moment": 0.0}, "volume_above_measured_percent": 5.8}, {"method": "BLYP", "program": "our DFT code", "caution": "Some of these results are doubtful; see the notes after them.", "values": {"magnetic order": "none", "net spin moment": 0.0}, "volume_above_measured_percent": 104.3, "vCPU_hours": 5.5, "longest_run": "Our DFT code, BLYP relaxation (24 atoms, 54 k-points, 18 steps): 5.2 min on 16 vCPUs (AMD EPYC)"}, {"method": "PBE", "program": "our DFT code", "values": {"magnetic order": "none", "net spin moment": 0.0}, "volume_above_measured_percent": 11.0, "vCPU_hours": 1.8, "longest_run": "Our DFT code, PBE relaxation (24 atoms, 168 k-points, 6 steps): 2.4 min on 16 vCPUs (Intel Xeon)"}, {"method": "PBEsol", "program": "our DFT code", "values": {"magnetic order": "none", "net spin moment": 0.0}, "volume_above_measured_percent": -0.8, "vCPU_hours": 3.0, "longest_run": "Our DFT code, PBEsol relaxation (24 atoms, 72 k-points, 10 steps): 3.8 min on 16 vCPUs (Intel Xeon)"}, {"method": "revPBE", "program": "our DFT code", "caution": "Some of these results are doubtful; see the notes after them.", "values": {"magnetic order": "none", "net spin moment": 0.0}, "volume_above_measured_percent": 37.7, "vCPU_hours": 2.4, "longest_run": "Our DFT code, revPBE relaxation (24 atoms, 64 k-points, 14 steps): 2.4 min on 16 vCPUs (AMD EPYC)"}, {"method": "RPBE", "program": "our DFT code", "caution": "Some of these results are doubtful; see the notes after them.", "values": {"magnetic order": "none", "net spin moment": 0.0}, "volume_above_measured_percent": 30.8, "vCPU_hours": 2.8, "longest_run": "Our DFT code, RPBE relaxation (24 atoms, 144 k-points, 11 steps): 6.1 min on 16 vCPUs (Intel Xeon)"}], "GGAs with dispersion forces": [{"method": "BEEF-vdW", "program": "VASP 6.6.1", "values": {"magnetic order": "none", "net spin moment": 0.0}, "volume_above_measured_percent": 9.2}, {"method": "optB86b-vdW", "program": "VASP 6.6.1", "values": {"magnetic order": "none", "net spin moment": 0.0}, "volume_above_measured_percent": 1.2}, {"method": "optB88-vdW", "program": "VASP 6.6.1", "values": {"magnetic order": "none", "net spin moment": 0.0}, "volume_above_measured_percent": 3.9}, {"method": "PBE+D3", "program": "our DFT code", "values": {"magnetic order": "none", "net spin moment": 0.0}, "volume_above_measured_percent": -2.4, "vCPU_hours": 1.8, "longest_run": "Our DFT code, PBE+D3 relaxation (24 atoms, 192 k-points, 6 steps): 2.1 min on 16 vCPUs (Intel Xeon)"}, {"method": "rev-vdW-DF2", "program": "VASP 6.6.1", "values": {"magnetic order": "none", "net spin moment": 0.0}, "volume_above_measured_percent": 1.2}, {"method": "revPBE+D3", "program": "our DFT code", "values": {"magnetic order": "none", "net spin moment": 0.0}, "volume_above_measured_percent": -5.9, "vCPU_hours": 1.6, "longest_run": "Our DFT code, revPBE+D3 single point with band energies (24 atoms, 96 k-points, bands at 172 k-points): 90 s on 16 vCPUs (AMD EPYC)"}, {"method": "rVV10", "program": "VASP 6.6.1", "values": {"magnetic order": "none", "net spin moment": 0.0}, "volume_above_measured_percent": 6.3}, {"method": "vdW-DF-cx", "program": "VASP 6.6.1", "values": {"magnetic order": "none", "net spin moment": 0.0}, "volume_above_measured_percent": -1.0}, {"method": "vdW-DF2", "program": "VASP 6.6.1", "values": {"magnetic order": "none", "net spin moment": 0.0}, "volume_above_measured_percent": 16.2}, {"method": "vdW-DF3-opt2", "program": "VASP 6.6.1", "values": {"magnetic order": "none", "net spin moment": 0.0}, "volume_above_measured_percent": 0.4}], "meta-GGAs": [{"method": "LAK", "program": "VASP 6.6.1", "values": {"magnetic order": "none", "net spin moment": 0.0}, "volume_above_measured_percent": 10.9}, {"method": "MS2", "program": "VASP 6.6.1", "values": {"magnetic order": "none", "net spin moment": 0.0}, "volume_above_measured_percent": 4.1}, {"method": "OFR2", "program": "VASP 6.6.1", "values": {"magnetic order": "none", "net spin moment": 0.0}, "volume_above_measured_percent": 1.4}, {"method": "revTPSS", "program": "VASP 6.6.1", "values": {"magnetic order": "none", "net spin moment": 0.0}, "volume_above_measured_percent": 2.6}, {"method": "r²SCAN", "program": "our DFT code", "values": {"magnetic order": "none", "net spin moment": 0.0}, "volume_above_measured_percent": 5.8, "vCPU_hours": 3.8, "longest_run": "Our DFT code, r²SCAN single point (48 atoms, 30 k-points, spin-polarised, light settings): 3.5 min on 16 vCPUs (Intel Xeon)"}, {"method": "r²SCAN", "program": "VASP 6.6.1", "values": {"magnetic order": "none", "net spin moment": 0.0}, "volume_above_measured_percent": 5.7}, {"method": "r²SCAN+D3", "program": "our DFT code", "values": {"magnetic order": "none", "net spin moment": 0.0}, "volume_above_measured_percent": 1.0, "vCPU_hours": 1.9, "longest_run": "Our DFT code, r²SCAN+D3 relaxation (24 atoms, 72 k-points, 9 steps): 2.1 min on 16 vCPUs (AMD EPYC)"}, {"method": "r²SCAN+D4", "program": "our DFT code", "values": {"magnetic order": "none", "net spin moment": 0.0}, "volume_above_measured_percent": 2.7, "vCPU_hours": 2.8, "longest_run": "Our DFT code, r²SCAN+D4 single point with band energies (24 atoms, 84 k-points, bands at 168 k-points): 92 s on 16 vCPUs (AMD EPYC)"}, {"method": "r²SCAN+rVV10", "program": "our DFT code", "values": {"magnetic order": "none", "net spin moment": 0.0}, "volume_above_measured_percent": 1.7, "vCPU_hours": 2.4, "longest_run": "Our DFT code, r²SCAN+rVV10 relaxation (24 atoms, 168 k-points, 7 steps): 5.0 min on 16 vCPUs (Intel Xeon)"}, {"method": "SCAN", "program": "VASP 6.6.1", "values": {"magnetic order": "none", "net spin moment": 0.0}, "volume_above_measured_percent": 4.1}], "hybrid functionals": []}, "notes_on_the_results": {"notes_on_several_methods": [{"methods": ["BLYP", "revPBE", "RPBE", "B3LYP"], "note": "Its relaxation moved far from the starting structure, so its bonding may differ from the real crystal's."}, {"methods": ["BLYP", "revPBE", "RPBE", "B3LYP"], "note": "Its layers, chains or molecules are all but unbound in this functional, so its volume probably depends on where the relaxation stopped."}]}}